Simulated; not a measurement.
{"formula": "Hf4Fe2Al5", "space_group": "P2/m", "property": "magnetic ground state among collinear orders", "method": {"name": "r²SCAN", "program": "dft", "known_error": "On metals of V to Ni other than oxides and halides in our tests, it told rightly whether a magnet has a net moment or is an antiferromagnet in 82 of 96, made strong magnets' net moments 14% too large on average, and gave moments to 13 of 22 that have no magnetic order. Its competing phases and elements may have used any of our builds. Put on one zero, their energies agreed within 0.13 meV per atom in nine of ten, but about one magnetic run in fifty ended in another state."}, "notes": ["The moments are spins alone, and a site's is that within a sphere whose radius is about 0.4 of its atom's shortest bond.", "A label such as Hf1 counts that element's sites, in the structure's order.", "The values with spin–orbit coupling rest on a further run, with no atom moved and the spins started along c. All the others leave it out.", "The polarisation is averaged over about 0.1 eV.", "Moments that are too large can reverse the polarisation's sign, as they do in iron.", "r²SCAN puts the magnetic metals Cr, Fe and Co too low in energy beside many of their compounds, so one that has been made can seem unstable, most of all where that element is among its competing phases.", "In our tests r²SCAN made most magnetic metals' net moments too large, a few by over half. A weak moment can be several times too large, and even a large one may not be real."], "caution": "Some of these results are doubtful; see the notes after them.", "structure": {"cell": {"a": 6.952, "b": 3.206, "c": 8.679, "beta": 94.68}, "sites": [["Hf", "2m", 0.2756, 0, 0.5578], ["Hf", "2m", 0.3259, 0, 0.1417], ["Fe", "2n", 0.4287, 0.5, 0.3616], ["Al", "1b", 0, 0.5, 0], ["Al", "2n", 0.0484, 0.5, 0.3191], ["Al", "2n", 0.3267, 0.5, 0.8502]], "relaxed_in": "r²SCAN", "starting_structure": "a calculated one from the Alexandria database"}, "values": {"magnetic_order": "ferromagnetic", "kind_of_order_is_decided_in_this_method": true, "net_moment_μB_per_formula_unit": 1.57, "magnetisation_T": 0.095, "site_moments_μB": {"Hf1": -0.14, "Hf2": -0.12, "Fe": 1.38}, "spin_polarisation_at_fermi_level_percent": 7, "with_spin_orbit": {"sizes_of_spin_moments_μB": {"Fe": 1.38}, "net_spin_moment_μB_per_formula_unit": 1.62}, "without_it_on_the_same_k_points": {"sizes_of_spin_moments_μB": {"Fe": 1.39}, "net_spin_moment_μB_per_formula_unit": 1.6}, "list_of_orders": [{"order": "parallel spins", "energy_meV_per_magnetic_atom": 0}, {"order": "spins opposed in none of the Fe–Fe pairs at 2.52 Å, none at 3.21 Å, none at 6.43 Å and all at 6.60 Å", "energy_meV_per_magnetic_atom": 10.5}, {"order": "spins opposed in none of the Fe–Fe pairs at 2.52 Å, none at 3.21 Å, 1/3 at 6.43 Å and none at 6.60 Å", "energy_meV_per_magnetic_atom": 11.2}, {"order": "spins opposed in none of the Fe–Fe pairs at 2.52 Å, none at 3.21 Å, 1/3 at 6.43 Å and all at 6.60 Å", "energy_meV_per_magnetic_atom": 16.0}, {"order": "spins opposed in all of the Fe–Fe pairs at 2.52 Å, none at 3.21 Å, none at 6.43 Å and none at 6.60 Å", "energy_meV_per_magnetic_atom": 90}]}, "ground_state": {"method": "r²SCAN", "program": "dft", "energy_above_hull_meV_per_atom": 159}, "notes_on_the_results": {"notes": ["By their coarse meshes of k-points, the list's energies can be several meV off.", "This is the lowest state found from 23 collinear starts. The list's distances and energies, per Fe, are from rougher runs with fewer k-points, on the structure relaxed from parallel spins. With the two compared states relaxed and with the full k-points, the best other state lies 8.3 meV per Fe higher. The list leaves out further states, from +28 up."]}}